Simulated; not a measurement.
{"series": "ZrO2 with 2 X on cation sites and 1 anion vacancy, in a cell of 32 formula units, with the dopants filling adjacent cation planes in turn, normal to the polar phase's c axis, stress-free", "what_changes": "the element X", "about": "These values are gathered from the members' own records, and the series may have further members that aren't given here. A pair of members is compared in the methods that have both. The methods disagree on it if two put it in opposite orders, each by more than any stated margin, and it's otherwise too close to tell if one is within that margin. Signs are counted likewise. A percentage is null where the mean size is within the margin. Agreement between methods doesn't show that they're right.", "quantities": [{"quantity": "the monoclinic (P2₁/c) phase's energy over the polar phase's, in meV per formula unit", "methods_and_checks": ["DFT, from structures that the learned potential PET-MAD proposed. Each semilocal functional has its own relaxations, and any other method is a single point on those of r²SCAN+rVV10. The nearest checks against measurements follow, for r²SCAN+rVV10. The tetragonal phase's energy over the monoclinic's at 0 K, against the heats of that change in hot HfO2 and ZrO2: 28% too high on 2 values (mark 30%); the change is 98% off. This missed our marks. Whether the dopants with which one lab found a high remanent polarisation (Y, La, Sr, Ba, Nd, Sm and Er) favour polar over monoclinic HfO2, at 6.25%, more than those with a low one (Al, Ga, In, Mg, Co and Ni): 42 of 42 pairs go the right way. This met our marks. The order within either group wasn't tested. Which way HfO2's phases move with more Y, Sr, Ba, Mg or Ce, against experiment: 5 of 6 go the right way. This met our marks. The wrong one is Mg's."], "members": [{"member": "Al", "r²SCAN+rVV10": -24.3, "r²SCAN": -40.0, "PBEsol": -42.6, "LDA": -29.2, "HSE06": -53.9}, {"member": "Y", "r²SCAN+rVV10": -25.5, "r²SCAN": -41.8, "PBEsol": -44.5, "LDA": -29.6, "HSE06": -54.9}, {"member": "La", "r²SCAN+rVV10": -6.0, "r²SCAN": -21.9, "PBEsol": -24.7, "LDA": -11.1, "HSE06": -33.9}], "agreement": {"margin": 2.0, "all methods": {"on_each_member's_sign": {"agree": 3, "disagree": 0}, "on_each_pair's_order": {"agree": 2, "disagree": 0, "too_close_to_tell": 1}}, "r²SCAN against r²SCAN+rVV10": {"on_each_member's_sign": {"agree": 3, "disagree": 0}, "on_each_pair's_order": {"agree": 2, "disagree": 0, "too_close_to_tell": 1}, "mean_difference": -16.0, "mean_absolute_difference_as_percent_of_the_mean_size": 85.8, "mean_absolute_difference_in_changes_between_members_as_percent_of_their_mean_size": 3.1}, "PBEsol against r²SCAN+rVV10": {"on_each_member's_sign": {"agree": 3, "disagree": 0}, "on_each_pair's_order": {"agree": 2, "disagree": 0, "too_close_to_tell": 1}, "mean_difference": -18.7, "mean_absolute_difference_as_percent_of_the_mean_size": 100.4, "mean_absolute_difference_in_changes_between_members_as_percent_of_their_mean_size": 3.6}, "LDA against r²SCAN+rVV10": {"on_each_member's_sign": {"agree": 3, "disagree": 0}, "on_each_pair's_order": {"agree": 2, "disagree": 0, "too_close_to_tell": 1}, "mean_difference": -4.7, "mean_absolute_difference_as_percent_of_the_mean_size": 25.3, "mean_absolute_difference_in_changes_between_members_as_percent_of_their_mean_size": 5.1}, "HSE06 against r²SCAN+rVV10": {"on_each_member's_sign": {"agree": 3, "disagree": 0}, "on_each_pair's_order": {"agree": 2, "disagree": 0, "too_close_to_tell": 1}, "mean_difference": -29.0, "mean_absolute_difference_as_percent_of_the_mean_size": 155.7, "mean_absolute_difference_in_changes_between_members_as_percent_of_their_mean_size": 8.7}}}, {"quantity": "the tetragonal (P4₂/nmc) phase's energy over the polar phase's, in meV per formula unit", "methods_and_checks": ["DFT, from structures that the learned potential PET-MAD proposed. Each semilocal functional has its own relaxations, and any other method is a single point on those of r²SCAN+rVV10. The nearest checks against measurements follow, for r²SCAN+rVV10. The tetragonal phase's energy over the monoclinic's at 0 K, against the heats of that change in hot HfO2 and ZrO2: 28% too high on 2 values (mark 30%); the change is 98% off. This missed our marks. Whether the dopants with which one lab found a high remanent polarisation (Y, La, Sr, Ba, Nd, Sm and Er) favour polar over monoclinic HfO2, at 6.25%, more than those with a low one (Al, Ga, In, Mg, Co and Ni): 42 of 42 pairs go the right way. This met our marks. The order within either group wasn't tested. Which way HfO2's phases move with more Y, Sr, Ba, Mg or Ce, against experiment: 5 of 6 go the right way. This met our marks. The wrong one is Mg's."], "members": [{"member": "Al", "r²SCAN+rVV10": 3.7, "r²SCAN": 8.3, "PBEsol": 5.7, "LDA": -8.9, "HSE06": 11.5}, {"member": "Y", "r²SCAN+rVV10": -2.7, "r²SCAN": 3.6, "PBEsol": -2.5, "LDA": -21.0, "HSE06": 4.8}, {"member": "La", "r²SCAN+rVV10": -1.7, "r²SCAN": 2.9, "PBEsol": -3.8, "LDA": -21.6, "HSE06": 1.7}], "agreement": {"margin": 2.0, "all methods": {"on_each_member's_sign": {"agree": 0, "disagree": 3}, "on_each_pair's_order": {"agree": 2, "disagree": 0, "too_close_to_tell": 1}}, "r²SCAN against r²SCAN+rVV10": {"on_each_member's_sign": {"agree": 1, "disagree": 1, "too_close_to_tell": 1}, "on_each_pair's_order": {"agree": 2, "disagree": 0, "too_close_to_tell": 1}, "mean_difference": 5.17, "mean_absolute_difference_as_percent_of_the_mean_size": 191.4, "mean_absolute_difference_in_changes_between_members_as_percent_of_their_mean_size": 26.6}, "PBEsol against r²SCAN+rVV10": {"on_each_member's_sign": {"agree": 2, "disagree": 0, "too_close_to_tell": 1}, "on_each_pair's_order": {"agree": 2, "disagree": 0, "too_close_to_tell": 1}, "mean_difference": 0.0333, "mean_absolute_difference_as_percent_of_the_mean_size": 53.1, "mean_absolute_difference_in_changes_between_members_as_percent_of_their_mean_size": 64.1}, "LDA against r²SCAN+rVV10": {"on_each_member's_sign": {"agree": 1, "disagree": 1, "too_close_to_tell": 1}, "on_each_pair's_order": {"agree": 2, "disagree": 0, "too_close_to_tell": 1}, "mean_difference": -16.9, "mean_absolute_difference_as_percent_of_the_mean_size": 627.2, "mean_absolute_difference_in_changes_between_members_as_percent_of_their_mean_size": 114.1}, "HSE06 against r²SCAN+rVV10": {"on_each_member's_sign": {"agree": 1, "disagree": 1, "too_close_to_tell": 1}, "on_each_pair's_order": {"agree": 2, "disagree": 0, "too_close_to_tell": 1}, "mean_difference": 6.23, "mean_absolute_difference_as_percent_of_the_mean_size": 230.9, "mean_absolute_difference_in_changes_between_members_as_percent_of_their_mean_size": 68.8}}}, {"quantity": "the polar phase's gap, in eV", "methods_and_checks": ["DFT, from structures that the learned potential PET-MAD proposed. Each semilocal functional has its own relaxations, and any other method is a single point on those of r²SCAN+rVV10. The gap counts a defect's level. The nearest checks against measurements follow. The HSE06 gap, against a film of Hf0.5Zr0.5O2: 6% too high on 1 value (mark 10%). This met our marks."], "members": [{"member": "Al", "r²SCAN+rVV10": 4.34, "r²SCAN": 4.36, "PBEsol": 3.84, "LDA": 3.85, "HSE06": 5.48}, {"member": "Y", "r²SCAN+rVV10": 4.05, "r²SCAN": 4.07, "PBEsol": 3.59, "LDA": 3.64, "HSE06": 5.16}, {"member": "La", "r²SCAN+rVV10": 3.93, "r²SCAN": 4.0, "PBEsol": 3.51, "LDA": 3.48, "HSE06": 5.03}], "agreement": {"margin": 0.03, "all methods": {"on_each_member's_sign": {"agree": 3, "disagree": 0}, "on_each_pair's_order": {"agree": 3, "disagree": 0}}, "r²SCAN against r²SCAN+rVV10": {"on_each_member's_sign": {"agree": 3, "disagree": 0}, "on_each_pair's_order": {"agree": 3, "disagree": 0}, "mean_difference": 0.0367, "mean_absolute_difference_as_percent_of_the_mean_size": 0.9, "mean_absolute_difference_in_changes_between_members_as_percent_of_their_mean_size": 12.2}, "PBEsol against r²SCAN+rVV10": {"on_each_member's_sign": {"agree": 3, "disagree": 0}, "on_each_pair's_order": {"agree": 3, "disagree": 0}, "mean_difference": -0.46, "mean_absolute_difference_as_percent_of_the_mean_size": 11.2, "mean_absolute_difference_in_changes_between_members_as_percent_of_their_mean_size": 19.5}, "LDA against r²SCAN+rVV10": {"on_each_member's_sign": {"agree": 3, "disagree": 0}, "on_each_pair's_order": {"agree": 3, "disagree": 0}, "mean_difference": -0.45, "mean_absolute_difference_as_percent_of_the_mean_size": 11.0, "mean_absolute_difference_in_changes_between_members_as_percent_of_their_mean_size": 19.5}, "HSE06 against r²SCAN+rVV10": {"on_each_member's_sign": {"agree": 3, "disagree": 0}, "on_each_pair's_order": {"agree": 3, "disagree": 0}, "mean_difference": 1.12, "mean_absolute_difference_as_percent_of_the_mean_size": 27.2, "mean_absolute_difference_in_changes_between_members_as_percent_of_their_mean_size": 9.8}}}, {"quantity": "the barrier to uniform reversal by the tetragonal structure, in meV per formula unit", "methods_and_checks": ["DFT, from structures that the learned potential PET-MAD proposed. Each semilocal functional has its own relaxations, and any other method is a single point on those of r²SCAN+rVV10. A barrier is its top over the starting state, so it leaves out the larger climb from any lower structure on the way. Barriers have no measured values. The nearest checks against measurements follow, for r²SCAN+rVV10. The steepest slope of a uniform reversal's energy against its polarisation, on the route where it's least, against the coercive fields along c of (111) HfO2 films with Ce, Y or Zr: 7.7 times as large on 5 values (mark 50%). This missed our marks. Films switch by nuclei and moving walls."], "members": [{"member": "Al", "note": "No value, as the reversed state relaxed to a structure nearer to the tetragonal phase."}, {"member": "Y", "r²SCAN+rVV10": 20.6, "r²SCAN": 20.4, "PBEsol": 20.6, "LDA": 18.3, "HSE06": 20.6}, {"member": "La", "r²SCAN+rVV10": 45.0, "r²SCAN": 41.5, "PBEsol": 41.4, "LDA": 43.1, "HSE06": 38.6}], "agreement": {"margin": 2.0, "all methods": {"on_each_member's_sign": {"agree": 2, "disagree": 0}, "on_each_pair's_order": {"agree": 1, "disagree": 0}}, "r²SCAN against r²SCAN+rVV10": {"on_each_member's_sign": {"agree": 2, "disagree": 0}, "on_each_pair's_order": {"agree": 1, "disagree": 0}, "mean_difference": -1.85, "mean_absolute_difference_as_percent_of_the_mean_size": 5.6, "mean_absolute_difference_in_changes_between_members_as_percent_of_their_mean_size": 13.5}, "PBEsol against r²SCAN+rVV10": {"on_each_member's_sign": {"agree": 2, "disagree": 0}, "on_each_pair's_order": {"agree": 1, "disagree": 0}, "mean_difference": -1.8, "mean_absolute_difference_as_percent_of_the_mean_size": 5.5, "mean_absolute_difference_in_changes_between_members_as_percent_of_their_mean_size": 14.8}, "LDA against r²SCAN+rVV10": {"on_each_member's_sign": {"agree": 2, "disagree": 0}, "on_each_pair's_order": {"agree": 1, "disagree": 0}, "mean_difference": -2.1, "mean_absolute_difference_as_percent_of_the_mean_size": 6.4, "mean_absolute_difference_in_changes_between_members_as_percent_of_their_mean_size": 1.6}, "HSE06 against r²SCAN+rVV10": {"on_each_member's_sign": {"agree": 2, "disagree": 0}, "on_each_pair's_order": {"agree": 1, "disagree": 0}, "mean_difference": -3.2, "mean_absolute_difference_as_percent_of_the_mean_size": 9.8, "mean_absolute_difference_in_changes_between_members_as_percent_of_their_mean_size": 26.2}}}, {"quantity": "the barrier to uniform reversal across the cation planes, in meV per formula unit", "methods_and_checks": ["DFT, from structures that the learned potential PET-MAD proposed. Each semilocal functional has its own relaxations, and any other method is a single point on those of r²SCAN+rVV10. A barrier is its top over the starting state, so it leaves out the larger climb from any lower structure on the way. Barriers have no measured values. The nearest checks against measurements follow, for r²SCAN+rVV10. The steepest slope of a uniform reversal's energy against its polarisation, on the route where it's least, against the coercive fields along c of (111) HfO2 films with Ce, Y or Zr: 7.7 times as large on 5 values (mark 50%). This missed our marks. Films switch by nuclei and moving walls."], "members": [{"member": "Al", "r²SCAN+rVV10": 104.0, "r²SCAN": 116.6, "PBEsol": 108.3, "LDA": 104.1, "HSE06": 135.1}, {"member": "Y", "r²SCAN+rVV10": 141.4, "r²SCAN": 153.2, "PBEsol": 144.8, "LDA": 143.9, "HSE06": 175.0}, {"member": "La", "r²SCAN+rVV10": 109.8, "r²SCAN": 120.1, "PBEsol": 113.9, "LDA": 112.7, "HSE06": 138.1}], "agreement": {"margin": 2.0, "all methods": {"on_each_member's_sign": {"agree": 3, "disagree": 0}, "on_each_pair's_order": {"agree": 3, "disagree": 0}}, "r²SCAN against r²SCAN+rVV10": {"on_each_member's_sign": {"agree": 3, "disagree": 0}, "on_each_pair's_order": {"agree": 3, "disagree": 0}, "mean_difference": 11.6, "mean_absolute_difference_as_percent_of_the_mean_size": 9.8, "mean_absolute_difference_in_changes_between_members_as_percent_of_their_mean_size": 6.1}, "PBEsol against r²SCAN+rVV10": {"on_each_member's_sign": {"agree": 3, "disagree": 0}, "on_each_pair's_order": {"agree": 3, "disagree": 0}, "mean_difference": 3.93, "mean_absolute_difference_as_percent_of_the_mean_size": 3.3, "mean_absolute_difference_in_changes_between_members_as_percent_of_their_mean_size": 2.4}, "LDA against r²SCAN+rVV10": {"on_each_member's_sign": {"agree": 3, "disagree": 0}, "on_each_pair's_order": {"agree": 3, "disagree": 0}, "mean_difference": 1.83, "mean_absolute_difference_as_percent_of_the_mean_size": 1.5, "mean_absolute_difference_in_changes_between_members_as_percent_of_their_mean_size": 7.5}, "HSE06 against r²SCAN+rVV10": {"on_each_member's_sign": {"agree": 3, "disagree": 0}, "on_each_pair's_order": {"agree": 3, "disagree": 0}, "mean_difference": 31.0, "mean_absolute_difference_as_percent_of_the_mean_size": 26.2, "mean_absolute_difference_in_changes_between_members_as_percent_of_their_mean_size": 14.2}}}, {"quantity": "the barrier on the lowest free path found, in meV per formula unit", "methods_and_checks": ["DFT, from structures that the learned potential PET-MAD proposed. Each semilocal functional has its own relaxations, and any other method is a single point on those of r²SCAN+rVV10. A barrier is its top over the starting state, so it leaves out the larger climb from any lower structure on the way. On a free path the rows of atoms needn't reverse in step, so its barrier depends on the cell's size. The main method is r²SCAN+rVV10. The other methods have only the saddle that is highest in the main one. Barriers have no measured values. The nearest checks against measurements follow, for r²SCAN+rVV10. The steepest slope of a uniform reversal's energy against its polarisation, on the route where it's least, against the coercive fields along c of (111) HfO2 films with Ce, Y or Zr: 7.7 times as large on 5 values (mark 50%). This missed our marks. Films switch by nuclei and moving walls."], "members": [{"member": "Al", "note": "Not every route had a reversed state to search towards.", "r²SCAN+rVV10": 28.1, "r²SCAN": 25.2, "PBEsol": 30.1, "LDA": 29.4, "HSE06": 26.7}, {"member": "Y", "r²SCAN+rVV10": 15.2, "r²SCAN": 16.2, "PBEsol": 15.2, "LDA": 12.2, "HSE06": 16.8}, {"member": "La", "r²SCAN+rVV10": 16.0, "r²SCAN": 14.2, "PBEsol": 16.4, "LDA": 19.1, "HSE06": 12.5}], "agreement": {"margin": 2.0, "all methods": {"on_each_member's_sign": {"agree": 3, "disagree": 0}, "on_each_pair's_order": {"agree": 2, "disagree": 1}}, "r²SCAN against r²SCAN+rVV10": {"on_each_member's_sign": {"agree": 3, "disagree": 0}, "on_each_pair's_order": {"agree": 2, "disagree": 0, "too_close_to_tell": 1}, "mean_difference": -1.23, "mean_absolute_difference_as_percent_of_the_mean_size": 9.6, "mean_absolute_difference_in_changes_between_members_as_percent_of_their_mean_size": 30.2}, "PBEsol against r²SCAN+rVV10": {"on_each_member's_sign": {"agree": 3, "disagree": 0}, "on_each_pair's_order": {"agree": 2, "disagree": 0, "too_close_to_tell": 1}, "mean_difference": 0.8, "mean_absolute_difference_as_percent_of_the_mean_size": 4.0, "mean_absolute_difference_in_changes_between_members_as_percent_of_their_mean_size": 15.5}, "LDA against r²SCAN+rVV10": {"on_each_member's_sign": {"agree": 3, "disagree": 0}, "on_each_pair's_order": {"agree": 2, "disagree": 0, "too_close_to_tell": 1}, "mean_difference": 0.467, "mean_absolute_difference_as_percent_of_the_mean_size": 12.5, "mean_absolute_difference_in_changes_between_members_as_percent_of_their_mean_size": 47.3}, "HSE06 against r²SCAN+rVV10": {"on_each_member's_sign": {"agree": 3, "disagree": 0}, "on_each_pair's_order": {"agree": 2, "disagree": 0, "too_close_to_tell": 1}, "mean_difference": -1.1, "mean_absolute_difference_as_percent_of_the_mean_size": 11.0, "mean_absolute_difference_in_changes_between_members_as_percent_of_their_mean_size": 39.5}}}, {"quantity": "the polarisation that reverses by the tetragonal structure, in μC/cm²", "methods_and_checks": ["DFT, from structures that the learned potential PET-MAD proposed. Each semilocal functional has its own relaxations, and any other method is a single point on those of r²SCAN+rVV10. The nearest checks against measurements follow, for r²SCAN+rVV10. The polarisation by the tetragonal route, against spontaneous ones inferred from Y-doped HfO2 films: 12% off on 3 values (mark 20%). This met our marks. That polarisation, against √3 times the remanent one of (111) HfO2 films with Ce, Y or Zr: 2.1 times as large on 5 values (mark 20%); the changes are 46% off; 2 of 2 go the right way. This missed our marks. A remanent value counts only the part of a film that is polar and switches."], "members": [{"member": "Al", "note": "No value, as the reversed state relaxed to a structure nearer to the tetragonal phase."}, {"member": "Y", "r²SCAN+rVV10": 44.8, "r²SCAN": 43.3, "PBEsol": 45.8, "LDA": 46.7}, {"member": "La", "r²SCAN+rVV10": 50.9, "r²SCAN": 48.3, "PBEsol": 51.2, "LDA": 53.1}], "agreement": {"margin": 0.3, "all methods": {"on_each_member's_sign": {"agree": 2, "disagree": 0}, "on_each_pair's_order": {"agree": 1, "disagree": 0}}, "r²SCAN against r²SCAN+rVV10": {"on_each_member's_sign": {"agree": 2, "disagree": 0}, "on_each_pair's_order": {"agree": 1, "disagree": 0}, "mean_difference": -2.05, "mean_absolute_difference_as_percent_of_the_mean_size": 4.3, "mean_absolute_difference_in_changes_between_members_as_percent_of_their_mean_size": 18.0}, "PBEsol against r²SCAN+rVV10": {"on_each_member's_sign": {"agree": 2, "disagree": 0}, "on_each_pair's_order": {"agree": 1, "disagree": 0}, "mean_difference": 0.65, "mean_absolute_difference_as_percent_of_the_mean_size": 1.4, "mean_absolute_difference_in_changes_between_members_as_percent_of_their_mean_size": 11.5}, "LDA against r²SCAN+rVV10": {"on_each_member's_sign": {"agree": 2, "disagree": 0}, "on_each_pair's_order": {"agree": 1, "disagree": 0}, "mean_difference": 2.05, "mean_absolute_difference_as_percent_of_the_mean_size": 4.3, "mean_absolute_difference_in_changes_between_members_as_percent_of_their_mean_size": 4.9}}}, {"quantity": "the polarisation that reverses across the cation planes, in μC/cm²", "methods_and_checks": ["DFT, from structures that the learned potential PET-MAD proposed. Each semilocal functional has its own relaxations, and any other method is a single point on those of r²SCAN+rVV10. The nearest checks against measurements follow, for r²SCAN+rVV10. The polarisation by the tetragonal route, against spontaneous ones inferred from Y-doped HfO2 films: 12% off on 3 values (mark 20%). This met our marks. That polarisation, against √3 times the remanent one of (111) HfO2 films with Ce, Y or Zr: 2.1 times as large on 5 values (mark 20%); the changes are 46% off; 2 of 2 go the right way. This missed our marks. A remanent value counts only the part of a film that is polar and switches."], "members": [{"member": "Al", "r²SCAN+rVV10": 69.9, "r²SCAN": 71.5, "PBEsol": 69.1, "LDA": 68.9}, {"member": "Y", "r²SCAN+rVV10": 71.1, "r²SCAN": 71.9, "PBEsol": 70.8, "LDA": 72.2}, {"member": "La", "r²SCAN+rVV10": 61.0, "r²SCAN": 62.8, "PBEsol": 61.7, "LDA": 61.6}], "agreement": {"margin": 0.3, "all methods": {"on_each_member's_sign": {"agree": 3, "disagree": 0}, "on_each_pair's_order": {"agree": 3, "disagree": 0}}, "r²SCAN against r²SCAN+rVV10": {"on_each_member's_sign": {"agree": 3, "disagree": 0}, "on_each_pair's_order": {"agree": 3, "disagree": 0}, "mean_difference": 1.4, "mean_absolute_difference_as_percent_of_the_mean_size": 2.1, "mean_absolute_difference_in_changes_between_members_as_percent_of_their_mean_size": 9.9}, "PBEsol against r²SCAN+rVV10": {"on_each_member's_sign": {"agree": 3, "disagree": 0}, "on_each_pair's_order": {"agree": 3, "disagree": 0}, "mean_difference": -0.133, "mean_absolute_difference_as_percent_of_the_mean_size": 0.9, "mean_absolute_difference_in_changes_between_members_as_percent_of_their_mean_size": 14.9}, "LDA against r²SCAN+rVV10": {"on_each_member's_sign": {"agree": 3, "disagree": 0}, "on_each_pair's_order": {"agree": 3, "disagree": 0}, "mean_difference": 0.233, "mean_absolute_difference_as_percent_of_the_mean_size": 1.3, "mean_absolute_difference_in_changes_between_members_as_percent_of_their_mean_size": 20.8}}}]}